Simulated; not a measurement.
{"formula": "CeNp3O8", "space_group": "Cmmm", "property": "electric field gradients and quadrupole couplings", "method": {"name": "r²SCAN+U (U = 1 eV on Ce and 1 eV on Np)", "program": "dft", "known_error": "In our tests on 74 crystals, none a known magnet or with a U, 83 quadrupole couplings lay typically 10% from the measured ones, but small ones can be far off, and in four salts with nearly degenerate d orbitals Fe's Mössbauer splittings were mostly 1.6 to 3 times too large."}, "notes": ["The gradients are for atoms at rest. Vzz is the tensor's principal value of largest size. A coupling is the size of eQVzz/h, for the isotope's tabulated quadrupole moment Q (Stone, IAEA, INDC(NDS)-0833, 2021). A site's number counts its element's sites in the structure's order.", "Spin–orbit coupling is left out, which can move the gradients at and beside Ce and Np. In our tests it moved some heavy elements' by next to nothing, and Bi's in Bi₂Se₃ by over half.", "The gradients are those of the magnetic state, whose order, uneven filling of the orbitals or slight distortion can give a site a gradient or an asymmetry that the structure's symmetry forbids. Where it makes a site's atoms differ, the largest is given. An NQR line leaves out the hyperfine field of that order, which would split it.", "The remaining notes are on the crystal's structure and ground state.", "The ground state's moments on neptunium are the spins alone, without the orbital moments that spin–orbit coupling brings. The real moments on neptunium, and their order, may be quite different, or they may vanish.", "In our tests on UO₂, CeO₂ and CeF₃, the gap in r²SCAN+U was about 1 to 3 eV too narrow (against the measured gaps in Chen and Kaltsoyannis, J. Phys. Chem. C 126, 11426, 2022; Lukens et al., Chemical Science, 2023; and Itoh et al., Journal of Luminescence, 2009).", "With spin–orbit coupling a gap in r²SCAN+U is usually too narrow, so it needn't be nearer the real one than the gap without.", "r²SCAN+U can choose the wrong magnetic order, or give one to a crystal that really has none."], "caution": "Some of these results are doubtful; see the notes after them.", "values": {"sites": {"Ce": {"Vzz_1e21_V_per_m2": null}, "Np1": {"Vzz_1e21_V_per_m2": null}, "Np2": {"Vzz_1e21_V_per_m2": null}, "O1": {"Vzz_1e21_V_per_m2": 0.061, "asymmetry": 0.8, "Vzz_axis": "along a", "isotope": "17O", "quadrupole_coupling_size_MHz": 0.038, "highest_NQR_line_MHz": 0.01}, "O2": {"Vzz_1e21_V_per_m2": 0.068, "asymmetry": 0.93, "Vzz_axis": "along a", "isotope": "17O", "quadrupole_coupling_size_MHz": 0.042, "highest_NQR_line_MHz": 0.011}, "O3": {"Vzz_1e21_V_per_m2": -0.064, "asymmetry": 0.9, "Vzz_axis": "at 31° to its shortest bond (to Np)", "isotope": "17O", "quadrupole_coupling_size_MHz": 0.04, "highest_NQR_line_MHz": 0.011}}}, "structure": {"cell": {"a": 7.687, "b": 10.875, "c": 3.848}, "sites": [["Ce", "2a", 0, 0, 0], ["Np", "2b", 0.5, 0, 0], ["Np", "4f", 0.25, 0.25, 0.5], ["O", "4j", 0, 0.126, 0.5], ["O", "4j", 0, 0.3752, 0.5], ["O", "8p", 0.2488, 0.3746, 0]], "relaxed_in": "r²SCAN+U (U = 1 eV on Ce and 1 eV on Np)", "starting_structure": "a calculated one, made by putting other elements into a structure from the Materials Project or the Crystallography Open Database and relaxing it with the learned potential PET-OMat"}, "ground_state": {"method": "r²SCAN+U", "program": "dft", "energy_above_hull_meV_per_atom": 0, "magnetic_order": "ferromagnetic"}, "notes_on_the_results": {"notes": ["In 10²¹ V/m², Vzz comes out as −0.57 (asymmetry 0.03) at Ce, −0.99 (asymmetry 0.05) at Np1 and +1.03 (asymmetry 0.36) at Np2. That isn't given as a value, since the f shell may be partly filled, and this calculation can't be relied on for which of its orbitals are filled.", "By Löwdin's projections, O1's p orbital along the axis of Vzz holds 1.61 electrons, and the two across it 1.61 each on average; O2's p orbital along the axis of Vzz holds 1.62 electrons, and the two across it 1.62 each on average; O3's p orbital along the axis of Vzz holds 1.61 electrons, and the two across it 1.61 each on average. These counts move charge from anions to cations, so they compare only between sites with like neighbours, and to about 0.03 electron. In our tests an imbalance of under 0.2 electron followed the gradient poorly.", "Where the asymmetry is near 1, Vzz's sign and axis say little.", "The remaining notes are on the crystal's structure and ground state.", "The electrons with a U may settle in several states, and this is the lowest that a search found in this cell."]}, "run_times": {"this_property": ["r²SCAN+U single point with electric field gradients (12 atoms, 256 k-points, spin-polarised): 2.2 min on 4 vCPUs (Intel Xeon).", "r²SCAN+U single point (12 atoms, 256 k-points, spin-polarised): 2.1 min on 4 vCPUs (Intel Xeon).", "Together these used 17 vCPU-minutes."]}}